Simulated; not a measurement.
{"formula": "ZrRuAs", "space_group": "P-62m", "property": "relaxed structure and formation energy", "method": {"name": "r²SCAN", "program": "dft", "known_error": "On compounds other than oxides and halides in our tests, it missed measured formation enthalpies by 0.06 eV per atom and volumes by 1.6% on average. Its competing phases and elements may have used any of our builds. Put on one zero, their energies agreed within 0.13 meV per atom in nine of ten, but about one magnetic run in fifty ended in another state."}, "notes": ["A learned potential took the relaxation's first steps, and DFT finished it. No distortion of lower symmetry was looked for, except any that an order of spins or orbitals brings, so the crystal may be unstable against one.", "The hull is built from a list of measured and predicted phases of these elements, in the same method. Most of those were relaxed by a learned potential and then loosely by DFT, which in a few left the potential's cell as it was.", "In our tests the cohesive energies of 22 transition metals missed by 0.4 eV per atom on average, and a compound carries its elements' errors in proportion.", "The states at the Fermi level are averaged over about 0.1 eV.", "A label such as As1 counts that element's sites, in the structure's order.", "The relaxed crystal is itself among the listed phases, one from the Materials Project."], "structure": {"cell": {"a": 6.59, "c": 3.926}, "sites": [["Zr", "3f", 0.4182, 0, 0], ["Ru", "3g", 0.7559, 0, 0.5], ["As", "1a", 0, 0, 0], ["As", "2d", "1/3", "2/3", 0.5]], "relaxed_in": "r²SCAN", "before_relaxation": {"source": "a calculated one from the Materials Project", "space_group": "P-62m", "cell": {"a": 6.601, "c": 3.919}, "sites": [["Zr", "3f", 0.4181, 0, 0], ["Ru", "3g", 0.7563, 0, 0.5], ["As", "1a", 0, 0, 0], ["As", "2d", "1/3", "2/3", 0.5]]}}, "values": {"formation_energy_eV_per_atom": -0.945, "energy_above_hull_meV_per_atom": 7, "cohesive_energy_eV_per_atom": 5.9, "band_gap_eV": 0.0, "states_at_fermi_level_per_eV_per_atom": 0.79, "unenhanced_sommerfeld_coefficient_mJ_per_K2_per_mol_of_atoms": 1.87, "density_g_per_cm3": 9.01, "volume_Å3_per_atom": 16.41, "magnetic_order": "none", "dimensions_of_bonding": 3, "is_polar": false, "nearest_neighbours_Å": {"Ru–As": 2.54, "Zr–As": 2.76}, "neighbours": {"Zr": "5 As (1 at 2.76 and 4 at 2.79 Å), 6 Ru (2 at 2.97 and 4 at 3.10 Å) and 4 Zr at 3.42 Å", "Ru": "4 As at 2.54 Å, 2 Ru at 2.79 Å and 6 Zr (2 at 2.97 and 4 at 3.10 Å) [RuAs₄ tetrahedron, angles 97 to 115°]", "As1": "6 Ru at 2.54 Å and 3 Zr at 2.76 Å [AsRu₆Zr₃ tricapped trigonal prism]", "As2": "3 Ru at 2.54 Å and 6 Zr at 2.79 Å [AsRu₃Zr₆ tricapped trigonal prism]"}, "lowest_mixture_of_other_formulas": [{"formula": "Zr4Ru7As6", "space_group": "Im-3m", "share_of_atoms": 0.63, "formation_energy_eV_per_atom": -0.776, "structure_is_from": "Alexandria"}, {"formula": "ZrAs", "space_group": "P6_3/mmc", "share_of_atoms": 0.222, "formation_energy_eV_per_atom": -1.332, "structure_is_from": "the Materials Project"}, {"formula": "ZrRu", "space_group": "Pm-3m", "share_of_atoms": 0.148, "formation_energy_eV_per_atom": -0.72, "structure_is_from": "the Materials Project"}], "energy_above_that_mixture_meV_per_atom": -54}, "measured": ["The measured superconducting critical temperature is 12 K (quoted by Guo et al., arXiv:1604.07958, 2016)."], "notes_on_the_results": {"notes": ["Through its 5 As, Zr shares edges with 6 Zr and 6 Ru, and corners with 10 Zr (Zr–As–Zr 120 to 138°) and 6 Ru. Through its 4 As, Ru shares edges with 6 Zr and 2 Ru, and corners with 6 Zr and 10 Ru (Ru–As–Ru 101 to 143°).", "The formation energy is relative to ω-Zr (lower in r²SCAN than its usual form), hcp Ru and black As (not its usual form).", "The crystal lies 7 meV per atom above another structure of this formula, one built by analogy with a form of ZrRuP, in space group Pnma. That structure has a formation energy of −0.951 eV per atom and 16.5 Å³ per atom, and is listed with 12 atoms in its primitive cell. On its own mesh of k-points, that structure's gap is zero in r²SCAN.", "No lower state came from starting with parallel or opposed spins."]}, "run_times": {"relaxation_and_ground_state": ["r²SCAN single point, 11 runs: from 10 s (9 atoms, 243 k-points, light settings) to 49 s (18 atoms, 135 k-points, spin-polarised, light settings) on 4 vCPUs, summing to 3.7 min.", "r²SCAN single point, 3 runs (18 atoms, spin-polarised, light settings): from 27 s (162 k-points) to 32 s (180 k-points) on 16 vCPUs (AMD EPYC), summing to 90 s.", "r²SCAN relaxation (9 atoms, 360 k-points, 5 steps): 30 s on 4 vCPUs (Intel Xeon).", "r²SCAN single point with band energies (9 atoms, 360 k-points, bands at 144 k-points): 33 s on 4 vCPUs (AMD EPYC).", "Together these used 43 vCPU-minutes."]}}